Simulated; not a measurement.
{"formula": "Cu6TaNbS8", "space_group": "P-4m2", "property": "relaxed structure and formation energy", "method": {"name": "r²SCAN", "program": "dft", "known_error": "On compounds other than oxides and halides in our tests, it missed measured formation enthalpies by 0.06 eV per atom and volumes by 1.6% on average. Its competing phases and elements may have used any of our builds. Put on one zero, their energies agreed within 0.13 meV per atom in nine of ten, but about one magnetic run in fifty ended in another state."}, "notes": ["A learned potential took the relaxation's first steps, and DFT finished it. No distortion of lower symmetry was looked for, except any that an order of spins or orbitals brings, so the crystal may be unstable against one.", "The values with spin–orbit coupling rest on a further run, with no atom moved. All the others leave it out.", "The hull is built from a list of measured and predicted phases of these elements, in the same method. Most of those were relaxed by a learned potential and then loosely by DFT, which in a few left the potential's cell as it was.", "In our tests the cohesive energies of 22 transition metals missed by 0.4 eV per atom on average, and a compound carries its elements' errors in proportion.", "A label such as Cu1 counts that element's sites, in the structure's order.", "The formation energy is relative to fcc Cu, bcc Ta, bcc Nb and orthorhombic S₈.", "Our list of phases has no other structure of this formula, so none was compared.", "The relaxed crystal is itself among the listed phases, one from the Materials Project.", "r²SCAN puts Cu's and Ag's filled d levels too high, so such a compound's gap is typically 0.6 to 1.1 eV too narrow, and can close."], "caution": "Some of these results are doubtful; see the notes after them.", "values": {"formation_energy_eV_per_atom": -0.718, "energy_above_hull_meV_per_atom": 0, "cohesive_energy_eV_per_atom": 4.56, "band_gap_eV": 1.87, "density_g_per_cm3": 4.58, "volume_Å3_per_atom": 20.67, "magnetic_order": "none", "formation_energy_with_spin_orbit_eV_per_atom": -0.717, "band_gap_with_spin_orbit_eV": 1.84, "dimensions_of_bonding": 3, "is_polar": false, "nearest_neighbours_Å": {"Nb–S": 2.31, "Ta–S": 2.31, "Cu–S": 2.35}, "neighbours": {"Cu1": "4 S at 2.36 Å and 2 Nb at 2.74 Å [CuS₄ tetrahedron]", "Cu2": "4 S at 2.35 Å and 2 Ta at 2.74 Å [CuS₄ tetrahedron]", "Cu3": "4 S (2 at 2.35 and 2 at 2.36 Å), 1 Nb at 2.74 Å and 1 Ta at 2.75 Å [CuS₄ tetrahedron]", "Ta": "4 S at 2.31 Å and 6 Cu (2 at 2.74 and 4 at 2.75 Å) [TaS₄ tetrahedron]", "Nb": "4 S at 2.31 Å and 6 Cu at 2.74 Å [NbS₄ tetrahedron]", "S1": "1 Nb at 2.31 Å and 3 Cu (2 at 2.35 and 1 at 2.36 Å)", "S2": "1 Ta at 2.31 Å and 3 Cu (1 at 2.35 and 2 at 2.36 Å)"}, "shortest_distances_of_other_pairs_Å": {"Cu–Cu": 3.87}, "lowest_mixture_of_other_formulas": [{"formula": "Cu15Ta3Nb2S20", "space_group": "P-42m", "share_of_atoms": 0.833, "formation_energy_eV_per_atom": -0.719, "structure_is_by_analogy": true}, {"formula": "Cu3NbS4", "space_group": "P-43m", "share_of_atoms": 0.167, "formation_energy_eV_per_atom": -0.715, "structure_is_from": "the Materials Project"}], "energy_above_that_mixture_meV_per_atom": 0}, "structure": {"cell": {"a": 7.763, "c": 5.489}, "sites": [["Cu", "1a", 0, 0, 0], ["Cu", "1b", 0.5, 0.5, 0], ["Cu", "4i", 0.2495, 0.2495, 0.5], ["Ta", "1c", 0.5, 0.5, 0.5], ["Nb", "1d", 0, 0, 0.5], ["S", "4j", 0.243, 0, 0.2569], ["S", "4k", 0.2574, 0.5, 0.2575]], "relaxed_in": "r²SCAN", "before_relaxation": {"source": "a calculated one from the Materials Project", "space_group": "P-4m2", "cell": {"a": 7.834, "c": 5.54}, "sites": [["Cu", "1a", 0, 0, 0], ["Cu", "1b", 0.5, 0.5, 0], ["Cu", "4i", 0.2496, 0.2496, 0.5], ["Ta", "1c", 0.5, 0.5, 0.5], ["Nb", "1d", 0, 0, 0.5], ["S", "4j", 0.2422, 0, 0.2579], ["S", "4k", 0.2588, 0.5, 0.2588]]}}, "notes_on_the_results": {"notes": ["Through its 4 S, Cu1 shares edges with 2 Nb, and corners with 8 Cu (Cu–S–Cu 111°). Through its 4 S, Cu2 shares edges with 2 Ta, and corners with 8 Cu (Cu–S–Cu 111°). Through its 4 S, Cu3 shares edges with 1 Ta and 1 Nb, and corners with 8 Cu (Cu–S–Cu 111°). Through its 4 S, Ta shares edges with 6 Cu. Through its 4 S, Nb shares edges with 6 Cu.", "No moments survive from a start with parallel spins.", "Whether the band gap is direct is left open, since the calculated cell is nearly 8 copies of a smaller one, whose bands it folds together."]}, "run_times": {"relaxation_and_ground_state": ["The learned potential PET-MAD, first guess at the structure, which DFT may not use (16 atoms): 17 s on 4 vCPUs (AMD EPYC).", "r²SCAN single point, 3 runs (16 atoms): from 11 s (16 k-points) to 31 s (175 k-points) on 4 vCPUs (AMD EPYC), summing to 64 s.", "r²SCAN relaxation (16 atoms, 45 k-points, 4 steps): 23 s on 4 vCPUs (AMD EPYC).", "r²SCAN single point with band energies (16 atoms, 45 k-points, bands at 40 k-points): 14 s on 16 vCPUs (AMD EPYC).", "r²SCAN single point with band energies (16 atoms, 45 k-points, bands at 19 k-points): 20 s on 4 vCPUs (AMD EPYC).", "r²SCAN+SOC single point with band energies (16 atoms, 16 k-points, bands at 10 k-points): 22 s on 16 vCPUs (AMD EPYC).", "Together these used 18 vCPU-minutes."]}}